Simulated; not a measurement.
{"formula": "RbSn2Br5", "space_group": "I4/mcm", "property": "the band gap as a Kohn–Sham gap plus an explicit derivative discontinuity", "method": {"name": "the GLLB-SC potential, starting from the crystal as relaxed in r²SCAN+rVV10", "program": "GPAW 26.7.0", "in_general": "Kuisma and colleagues' potential (2010) models exact exchange, and jumps when an electron is added. It runs self-consistently on the ground state's structure, in any antiferromagnetic order, without spin–orbit coupling. Against measured gaps (Tran and Blaha's list, 2017), at measured cells, ours err by 0.35 eV without bias for 29 common s–p semiconductors. They average 0.8 eV too high for 19 wide-gap insulators, and 0.9 too low for four copper(I) compounds. GPAW gives the levels and the discontinuity, and our own scripts find the band edges. Any check in JDFTx uses pseudopotentials from an atomic solver of our own, since it can't read GPAW's files."}, "values": {"band_gap_in_GLLB-SC_in_eV": null, "excess_of_the_least_direct_gap_over_the_band_gap_in_GLLB-SC_in_eV": null}, "structure": {"cell": {"a": 8.355, "c": 14.604}, "sites": [["Rb", "4a", 0, 0, 0.25], ["Sn", "8h", 0.1777, 0.6777, 0], ["Br", "4c", 0, 0, 0], ["Br", "16l", 0.1605, 0.6605, 0.364]], "relaxed_in": "r²SCAN+rVV10", "starting_structure": "a calculated one from the Materials Project"}, "notes_on_the_results": {"notes": ["Band gap in GLLB-SC, by GPAW, on the structure that r²SCAN+rVV10 gave: not settled, since the electrons did not reach self-consistency."]}, "run_times": {"this_calculation": ["GPAW, GLLB-SC ground state and band-edge search, with its SCF unconverged (16 atoms, 16 k-points): 28 min on 16 vCPUs (AMD EPYC)."]}}